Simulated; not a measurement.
{"formula": "Li2AgBiF6", "space_group": "R3", "property": "orbital make-up of the electronic states", "method": {"name": "r²SCAN, with Löwdin's projections of the states", "program": "our DFT code", "known_error": "In our tests on 61 crystals, our DFT code and VASP agreed within 0.05 eV on a centre and 1 point on a share nine times in ten, but another choice of orbitals often changes a share by 10 to 60% of itself, and typically moves a centre by 0.1 eV, or by 0.3 for an early metal's d and 0.7 for a metal's p."}, "notes": ["Our DFT code projects the states on free atoms' orbitals, made orthogonal by Löwdin's method, and our own script averages over energy, so counts and shares are approximate.", "A shell's centre is the mean energy of the middle 80% of its filled states, over all its element's atoms, and its marks are the means around their 10% and 90% points. Its count includes its share of the bonds, so a formally empty shell has one too.", "What a shell has below the lowest energy that is counted, as in the 2s bands of N, O and F, is left out, so its count can be short.", "Energies are from the valence-band top, and states are counted down to −12 eV, or −17 for Bi 6s. A shell may have gaps between its marks, so its centre is a mean and needn't be a level. Weight in a distant band can pull a mark far out, and the centre too.", "The shares of the highest filled and the lowest empty state are means over any states that are degenerate with them. Those within 0.3 eV can differ, since a flatter band nearby can outweigh that state.", "The rest of the states lies in shells that aren't named, such as most elements' outer s, or in no orbital, as between the atoms. Most metals' empty p shells aren't projected on, so their neighbours' counts and shares take in part of that weight.", "These states are calculated without spin–orbit coupling, which would split Bi 6p.", "The remaining notes are on the crystal's structure and ground state.", "r²SCAN puts Cu's and Ag's filled d levels too high, so such a compound's gap is typically 1 to 2 eV too narrow, and can close.", "With spin–orbit coupling a gap in r²SCAN is usually too narrow, so it needn't be nearer the real one than the gap without."], "values": {"filled_shells": {"Ag 4d": {"electrons_per_atom": 10.0, "centre_eV": -0.39, "lower_mark_eV": -2.1, "upper_mark_eV": -0.1}, "Bi 6s": {"electrons_per_atom": 1.8, "centre_eV": -8.28, "lower_mark_eV": -9.8, "upper_mark_eV": -1.4}, "Bi 6p": {"electrons_per_atom": 1.0, "centre_eV": -4.72, "lower_mark_eV": -5.3, "upper_mark_eV": -2.8}, "F 2p": {"electrons_per_atom": 5.7, "centre_eV": -3.49, "lower_mark_eV": -4.9, "upper_mark_eV": -2.1}}, "shares_within_0.3_eV_of_the_valence_band_top_percent": {"Ag 4d": 84, "F 2p": 15, "the rest": 1}, "shares_within_0.3_eV_of_the_conduction_band_bottom_percent": {"Bi 6p": 55, "F 2p": 15, "Bi 6s": 2, "the rest": 28}, "shares_of_the_highest_filled_state_percent": {"Ag 4d": 82, "F 2p": 17}, "shares_of_the_lowest_empty_state_percent": {"Bi 6p": 56, "F 2p": 15, "Bi 6s": 1, "Ag 4d": 1, "the rest": 27}}, "structure": {"cell": {"a": 5.52, "c": 13.46}, "sites": [["Li", "3a", 0, 0, 0], ["Li", "3a", 0, 0, 0.487], ["Ag", "3a", 0, 0, 0.2332], ["Bi", "3a", 0, 0, 0.7156], ["F", "9b", -0.0012, 0.5864, 0.7493], ["F", "9b", 0.0247, 0.442, 0.2608]], "relaxed_in": "r²SCAN", "starting_structure": "a calculated one from the Alexandria database"}, "ground_state": {"method": "r²SCAN", "program": "our DFT code", "energy_above_hull_meV_per_atom": 27, "magnetic_order": "none"}, "run_times": {"this_property": ["Our DFT code, r²SCAN single point with density of states (10 atoms, 6×6×6 k-mesh, 12×12×12 k-mesh for the density of states): 41 s on 16 vCPUs (Intel Xeon)."]}}